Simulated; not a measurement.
{"formula": "Eu2AsBr", "space_group": "R-3m", "property": "magnetic ground state among collinear orders", "method": {"name": "r²SCAN+rVV10", "program": "dft", "known_error": "On compounds whose moments are Eu's in our tests, it told rightly whether a magnet has a net moment or is an antiferromagnet in 40 of 65, gave a net moment to 25 of the 51 antiferromagnets, and gave moments to all 6 that have no magnetic order. Its competing phases and elements may have used any of our builds. Put on one zero, their energies agreed within 0.13 meV per atom in nine of ten, but about one magnetic run in fifty ended in another state."}, "notes": ["The moments are spins alone, and a site's is that within a sphere whose radius is about 0.4 of its atom's shortest bond.", "The polarisation is averaged over about 0.1 eV.", "r²SCAN can make the volume of a compound of divalent Eu 5% too small."], "caution": "Some of these results are doubtful; see the notes after them.", "structure": {"cell": {"a": 4.381, "c": 21.344}, "sites": [["Eu", "6c", 0, 0, 0.2593], ["As", "3a", 0, 0, 0], ["Br", "3b", 0, 0, 0.5]], "relaxed_in": "r²SCAN+rVV10", "starting_structure": "a calculated one, made by putting other elements into a structure from the Materials Project or the Crystallography Open Database and relaxing it with the learned potential PET-OMat"}, "values": {"magnetic_order": "ferromagnetic", "kind_of_order_is_decided_in_this_method": true, "net_moment_μB_per_formula_unit": 14.0, "magnetisation_T": 1.38, "site_moments_μB": {"Eu": 6.82, "As": -0.11}, "spin_polarisation_at_fermi_level_percent": 99, "whole_band_gap_of_the_insulating_spin_eV": 1.57, "list_of_orders": [{"order": "parallel spins", "energy_meV_per_magnetic_atom": 0}, {"order": "spins opposed in none of the Eu–Eu pairs at 4.05 Å, all at 4.69 Å and all at 6.42 Å", "energy_meV_per_magnetic_atom": 7.3}, {"order": "spins opposed in all of the Eu–Eu pairs at 4.05 Å, none at 4.69 Å and none at 6.42 Å", "energy_meV_per_magnetic_atom": 7.7}, {"order": "spins opposed in 1/3 of the Eu–Eu pairs at 4.05 Å, 1/3 at 4.69 Å and 1/3 at 6.42 Å", "energy_meV_per_magnetic_atom": 10.0}]}, "ground_state": {"method": "r²SCAN+rVV10", "program": "dft", "energy_above_hull_meV_per_atom": 0}, "notes_on_the_results": {"notes": ["By their coarse meshes of k-points, the list's energies can be several meV off.", "The pairs that Br bridges at over 140° are Eu–Br–Eu at 6.42 Å (180°).", "This is the lowest state found from nine collinear starts. The list's distances and energies, per Eu, are from rougher runs with fewer k-points, on the structure relaxed from parallel spins. With the full k-points, and relaxed only where that promised a gain, the best other state lies 7.6 meV per Eu higher. The list leaves out further states, from +12.0 up.", "It is a half-metal, with its gap in the minority spin. r²SCAN puts europium's filled 4f states too high, which often closes a gap, and then makes its magnetic order and spin polarisation unreliable. In that functional the crystal's electrons nearly fill whole bands, so the real one may well be a semiconductor.", "r²SCAN+rVV10 can choose the wrong magnetic order in a metal."]}}